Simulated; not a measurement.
{"material": "amorphous La₀.₆Mg₀.₄O₁.₃ on GaN", "family": "amorphous insulators on GaN and silicon carbide", "design": {"channel": "GaN", "host": "La", "guest": "Mg", "share": 0.4, "nitrogen": 0}, "what": "one periodic stack of amorphous La₀.₆Mg₀.₄O₁.₃ and GaN(0001), with two interfaces", "formula": "Ga120La28Mg19H18N120O70", "method": "Quenched from the melt with the learned potential PET-MAD, and partly relaxed in r²SCAN with the channel's inner planes held. The barriers use this stack's line-up, HSE06 edges for the channel, and dielectric-dependent PBE0 edges for the vibrating glass. The channel is two mirrored halves, whose backs are capped with hydrogen and face each other across a gap.", "check_against_measurements": {"summary": "Barriers for holes were compared with 18 photoemission values from three groups, mostly of simple oxides on GaN. A change of insulator within one group's values was 0.63 eV off, against 1.03 eV for predicting no change, but among the metal oxides alone it was hardly better than predicting no change. Barriers for electrons failed the same check (1.6 eV off, no better than no change), and oxynitrides, the interface's own dipole and the other properties are unchecked.", "properties": {"barrier for holes": {"bar": "missed, with an error in a change of 0.63 eV, where 0.5 was allowed and predicting no change gives 1.03", "least_change_taken_as_resolved": "0.65 eV"}}, "failed": {"barrier for electrons": "an error in a change of 1.63 eV, against a bar of 0.50 and 1.60 for predicting no change"}}, "known_limit": "Against 12 measured cases on GaN and SiC, ten of this method's conduction edges were within about 0.8 eV, as often high as low. MgO's was about 3 eV too low, and that of an oxide of Al and Ti 1.5 eV too high. So a change in the barrier for electrons between insulators was no better than predicting none.", "caveats": ["By our own rule, a cell is partly crystallised if its cations' strongest Bragg peak is over half a perfect crystal's. Glassy ones have 0.15 to 0.4 of it, and some lie between.", "The hybrid's gaps of these glasses can miss those of real films by about 2 eV either way. Silica's is 9.9 eV against a measured 8.9 (Afanas'ev and Stesmans, 2000), and MgO's barriers on GaN are 2.3 eV for holes and 0.1 for electrons, against a measured 1.2 and 2.8 (Supardan and colleagues, 2019)."], "against_photoemission": "This very pair wasn't compared. In the check's La₂O₃ on GaN, the barrier for holes is 0.97 eV below one group's measured value. This design may miss by another amount.", "quench_ps": 13.8, "partly_crystallised": false, "strongest_bragg_peak_of_the_cations": 0.236, "barriers_ev": {"electrons": 0.502, "holes": 1.663}, "r2scan_gap_at_one_k_point_ev": 2.265, "largest_force_left_ev_angstrom": 0.286, "structure_from_learned_potential": {"lattice_angstrom": [[9.567, 5.524, 0.0], [-9.567, 5.524, 0.0], [0.0, 0.0, 47.353]], "sites_fractional": [["Ga", 0.0015, 0.4966, 0.5911], ["Ga", 0.1693, 0.8352, 0.5943], ["Ga", 0.997, 0.9972, 0.5938], ["Ga", 0.1687, 0.329, 0.5923], ["Ga", 0.3317, 0.6633, 0.5925], ["Ga", 0.3318, 0.1633, 0.5946], ["Ga", 0.5009, 0.4961, 0.5909], ["Ga", 0.6656, 0.8262, 0.5912], ["Ga", 0.5038, 0.0007, 0.5922], ["Ga", 0.6684, 0.3324, 0.5925], ["Ga", 0.8349, 0.6662, 0.5905], ["Ga", 0.8333, 0.1606, 0.5921], ["N", 0.1671, 0.6676, 0.5796], ["N", 0.3339, 0.9991, 0.58], ["N", 0.1662, 0.1613, 0.5796], ["N", 0.3337, 0.4983, 0.5787], ["N", 0.4987, 0.8308, 0.5792], ["N", 0.499, 0.3273, 0.5794], ["N", 0.6668, 0.6614, 0.5775], ["N", 0.8319, 0.9947, 0.5786], ["N", 0.6692, 0.1669, 0.5787], ["N", 0.8344, 0.4968, 0.5784], ["N", 0.004, 0.8348, 0.5794], ["N", 0.0018, 0.3297, 0.5789], ["Ga", 0.167, 0.6676, 0.5379], ["Ga", 0.333, 0.0, 0.5383], ["Ga", 0.1667, 0.1655, 0.5382], ["Ga", 0.3332, 0.4999, 0.5375], ["Ga", 0.4997, 0.8331, 0.5378], ["Ga", 0.4996, 0.3318, 0.5379], ["Ga", 0.6667, 0.6661, 0.5369], ["Ga", 0.8337, 0.9994, 0.5376], ["Ga", 0.6671, 0.1669, 0.5376], ["Ga", 0.8331, 0.4992, 0.5374], ["Ga", 0.0013, 0.8344, 0.538], ["Ga", 0.0003, 0.3326, 0.5376], ["N", 0.0, 0.5, 0.5242], ["N", 0.1667, 0.8333, 0.5242], ["N", 0.0, 0.0, 0.5242], ["N", 0.1667, 0.3333, 0.5242], ["N", 0.3333, 0.6667, 0.5242], ["N", 0.3333, 0.1667, 0.5242], ["N", 0.5, 0.5, 0.5242], ["N", 0.6667, 0.8333, 0.5242], ["N", 0.5, 0.0, 0.5242], ["N", 0.6667, 0.3333, 0.5242], ["N", 0.8333, 0.6667, 0.5242], ["N", 0.8333, 0.1667, 0.5242], ["Ga", 0.0, 0.5, 0.4828], ["Ga", 0.1667, 0.8333, 0.4828], ["Ga", 0.0, 0.0, 0.4828], ["Ga", 0.1667, 0.3333, 0.4828], ["Ga", 0.3333, 0.6667, 0.4828], ["Ga", 0.3333, 0.1667, 0.4828], ["Ga", 0.5, 0.5, 0.4828], ["Ga", 0.6667, 0.8333, 0.4828], ["Ga", 0.5, 0.0, 0.4828], ["Ga", 0.6667, 0.3333, 0.4828], ["Ga", 0.8333, 0.6667, 0.4828], ["Ga", 0.8333, 0.1667, 0.4828], ["N", 0.1667, 0.6667, 0.4693], ["N", 0.3333, 1.0, 0.4693], ["N", 0.1667, 0.1667, 0.4693], ["N", 0.3333, 0.5, 0.4693], ["N", 0.5, 0.8333, 0.4693], ["N", 0.5, 0.3333, 0.4693], ["N", 0.6667, 0.6667, 0.4693], ["N", 0.8333, 1.0, 0.4693], ["N", 0.6667, 0.1667, 0.4693], ["N", 0.8333, 0.5, 0.4693], ["N", 0.0, 0.8333, 0.4693], ["N", 1.0, 0.3333, 0.4693], ["Ga", 0.1667, 0.6667, 0.428], ["Ga", 0.3333, 1.0, 0.428], ["Ga", 0.1667, 0.1667, 0.428], ["Ga", 0.3333, 0.5, 0.428], ["Ga", 0.5, 0.8333, 0.428], ["Ga", 0.5, 0.3333, 0.428], ["Ga", 0.6667, 0.6667, 0.428], ["Ga", 0.8333, 1.0, 0.428], ["Ga", 0.6667, 0.1667, 0.428], ["Ga", 0.8333, 0.5, 0.428], ["Ga", 0.0, 0.8333, 0.428], ["Ga", 1.0, 0.3333, 0.428], ["N", 0.0, 0.5, 0.4145], ["N", 0.1667, 0.8333, 0.4145], ["N", 0.0, 0.0, 0.4145], ["N", 0.1667, 0.3333, 0.4145], ["N", 0.3333, 0.6667, 0.4145], ["N", 0.3333, 0.1667, 0.4145], ["N", 0.5, 0.5, 0.4145], ["N", 0.6667, 0.8333, 0.4145], ["N", 0.5, 0.0, 0.4145], ["N", 0.6667, 0.3333, 0.4145], ["N", 0.8333, 0.6667, 0.4145], ["N", 0.8333, 0.1667, 0.4145], ["Ga", 0.0, 0.5, 0.3731], ["Ga", 0.1667, 0.8333, 0.3731], ["Ga", 0.0, 0.0, 0.3731], ["Ga", 0.1667, 0.3333, 0.3731], ["Ga", 0.3333, 0.6667, 0.3731], ["Ga", 0.3333, 0.1667, 0.3731], ["Ga", 0.5, 0.5, 0.3731], ["Ga", 0.6667, 0.8333, 0.3731], ["Ga", 0.5, 0.0, 0.3731], ["Ga", 0.6667, 0.3333, 0.3731], ["Ga", 0.8333, 0.6667, 0.3731], ["Ga", 0.8333, 0.1667, 0.3731], ["N", 0.1667, 0.6667, 0.3596], ["N", 0.3333, 1.0, 0.3596], ["N", 0.1667, 0.1667, 0.3596], ["N", 0.3333, 0.5, 0.3596], ["N", 0.5, 0.8333, 0.3596], ["N", 0.5, 0.3333, 0.3596], ["N", 0.6667, 0.6667, 0.3596], ["N", 0.8333, 1.0, 0.3596], ["N", 0.6667, 0.1667, 0.3596], ["N", 0.8333, 0.5, 0.3596], ["N", 0.0, 0.8333, 0.3596], ["N", 1.0, 0.3333, 0.3596], ["H", 0.3333, 1.0, 0.3381], ["H", 0.1667, 0.1667, 0.3381], ["H", 0.3333, 0.5, 0.3381], ["H", 0.5, 0.8333, 0.3381], ["H", 0.6667, 0.6667, 0.3381], ["H", 0.6667, 0.1667, 0.3381], ["H", 0.8333, 0.5, 0.3381], ["H", 0.0, 0.8333, 0.3381], ["H", 1.0, 0.3333, 0.3381], ["Ga", 0.0018, 0.4956, 0.9984], ["Ga", 0.1647, 0.829, 0.9987], ["Ga", 0.9976, 0.0006, 0.0015], ["Ga", 0.1695, 0.3309, 0.0003], ["Ga", 0.333, 0.6699, 0.0019], ["Ga", 0.3302, 0.1633, 0.0008], ["Ga", 0.5026, 0.5027, 0.0002], ["Ga", 0.6662, 0.8308, 0.0027], ["Ga", 0.4991, 0.0025, 0.0004], ["Ga", 0.6668, 0.3362, 0.002], ["Ga", 0.8358, 0.6677, 0.9987], ["Ga", 0.831, 0.1632, 0.001], ["N", 0.163, 0.6634, 0.0134], ["N", 0.3302, 0.9962, 0.0134], ["N", 0.166, 0.1652, 0.0145], ["N", 0.3352, 0.5017, 0.0136], ["N", 0.5004, 0.8358, 0.0144], ["N", 0.4973, 0.3334, 0.0136], ["N", 0.6692, 0.6647, 0.0141], ["N", 0.831, 0.9991, 0.0149], ["N", 0.6668, 0.1682, 0.0141], ["N", 0.838, 0.5021, 0.0129], ["N", 0.0003, 0.833, 0.013], ["N", 0.0001, 0.3301, 0.0132], ["Ga", 0.1656, 0.6662, 0.0547], ["Ga", 0.3326, 0.999, 0.0547], ["Ga", 0.1667, 0.1667, 0.0552], ["Ga", 0.3337, 0.5001, 0.0549], ["Ga", 0.5, 0.834, 0.0553], ["Ga", 0.4994, 0.3334, 0.055], ["Ga", 0.6674, 0.6659, 0.0551], ["Ga", 0.8334, 0.0003, 0.0556], ["Ga", 0.6667, 0.1665, 0.0551], ["Ga", 0.8349, 0.5011, 0.0544], ["Ga", 0.0002, 0.8329, 0.0544], ["Ga", 0.0003, 0.3334, 0.0545], ["N", 0.0, 0.5, 0.0684], ["N", 0.1667, 0.8333, 0.0684], ["N", 0.0, 0.0, 0.0684], ["N", 0.1667, 0.3333, 0.0684], ["N", 0.3333, 0.6667, 0.0684], ["N", 0.3333, 0.1667, 0.0684], ["N", 0.5, 0.5, 0.0684], ["N", 0.6667, 0.8333, 0.0684], ["N", 0.5, 0.0, 0.0684], ["N", 0.6667, 0.3333, 0.0684], ["N", 0.8333, 0.6667, 0.0684], ["N", 0.8333, 0.1667, 0.0684], ["Ga", 0.0, 0.5, 0.1097], ["Ga", 0.1667, 0.8333, 0.1097], ["Ga", 0.0, 0.0, 0.1097], ["Ga", 0.1667, 0.3333, 0.1097], ["Ga", 0.3333, 0.6667, 0.1097], ["Ga", 0.3333, 0.1667, 0.1097], ["Ga", 0.5, 0.5, 0.1097], ["Ga", 0.6667, 0.8333, 0.1097], ["Ga", 0.5, 0.0, 0.1097], ["Ga", 0.6667, 0.3333, 0.1097], ["Ga", 0.8333, 0.6667, 0.1097], ["Ga", 0.8333, 0.1667, 0.1097], ["N", 0.1667, 0.6667, 0.1232], ["N", 0.3333, 1.0, 0.1232], ["N", 0.1667, 0.1667, 0.1232], ["N", 0.3333, 0.5, 0.1232], ["N", 0.5, 0.8333, 0.1232], ["N", 0.5, 0.3333, 0.1232], ["N", 0.6667, 0.6667, 0.1232], ["N", 0.8333, 1.0, 0.1232], ["N", 0.6667, 0.1667, 0.1232], ["N", 0.8333, 0.5, 0.1232], ["N", 0.0, 0.8333, 0.1232], ["N", 1.0, 0.3333, 0.1232], ["Ga", 0.1667, 0.6667, 0.1645], ["Ga", 0.3333, 1.0, 0.1645], ["Ga", 0.1667, 0.1667, 0.1645], ["Ga", 0.3333, 0.5, 0.1645], ["Ga", 0.5, 0.8333, 0.1645], ["Ga", 0.5, 0.3333, 0.1645], ["Ga", 0.6667, 0.6667, 0.1645], ["Ga", 0.8333, 1.0, 0.1645], ["Ga", 0.6667, 0.1667, 0.1645], ["Ga", 0.8333, 0.5, 0.1645], ["Ga", 0.0, 0.8333, 0.1645], ["Ga", 1.0, 0.3333, 0.1645], ["N", 0.0, 0.5, 0.1781], ["N", 0.1667, 0.8333, 0.1781], ["N", 0.0, 0.0, 0.1781], ["N", 0.1667, 0.3333, 0.1781], ["N", 0.3333, 0.6667, 0.1781], ["N", 0.3333, 0.1667, 0.1781], ["N", 0.5, 0.5, 0.1781], ["N", 0.6667, 0.8333, 0.1781], ["N", 0.5, 0.0, 0.1781], ["N", 0.6667, 0.3333, 0.1781], ["N", 0.8333, 0.6667, 0.1781], ["N", 0.8333, 0.1667, 0.1781], ["Ga", 0.0, 0.5, 0.2194], ["Ga", 0.1667, 0.8333, 0.2194], ["Ga", 0.0, 0.0, 0.2194], ["Ga", 0.1667, 0.3333, 0.2194], ["Ga", 0.3333, 0.6667, 0.2194], ["Ga", 0.3333, 0.1667, 0.2194], ["Ga", 0.5, 0.5, 0.2194], ["Ga", 0.6667, 0.8333, 0.2194], ["Ga", 0.5, 0.0, 0.2194], ["Ga", 0.6667, 0.3333, 0.2194], ["Ga", 0.8333, 0.6667, 0.2194], ["Ga", 0.8333, 0.1667, 0.2194], ["N", 0.1667, 0.6667, 0.2329], ["N", 0.3333, 1.0, 0.2329], ["N", 0.1667, 0.1667, 0.2329], ["N", 0.3333, 0.5, 0.2329], ["N", 0.5, 0.8333, 0.2329], ["N", 0.5, 0.3333, 0.2329], ["N", 0.6667, 0.6667, 0.2329], ["N", 0.8333, 1.0, 0.2329], ["N", 0.6667, 0.1667, 0.2329], ["N", 0.8333, 0.5, 0.2329], ["N", 0.0, 0.8333, 0.2329], ["N", 1.0, 0.3333, 0.2329], ["H", 0.3333, 1.0, 0.2544], ["H", 0.1667, 0.1667, 0.2544], ["H", 0.3333, 0.5, 0.2544], ["H", 0.5, 0.8333, 0.2544], ["H", 0.6667, 0.6667, 0.2544], ["H", 0.6667, 0.1667, 0.2544], ["H", 0.8333, 0.5, 0.2544], ["H", 0.0, 0.8333, 0.2544], ["H", 1.0, 0.3333, 0.2544], ["O", 0.0461, 0.9707, 0.888], ["O", 0.9856, 0.2324, 0.9067], ["O", 0.8239, 0.4449, 0.7342], ["Mg", 0.4725, 0.6432, 0.7062], ["La", 0.8869, 0.0426, 0.8753], ["Mg", 0.5297, 0.4124, 0.872], ["O", 0.548, 0.3257, 0.6847], ["O", 0.5783, 0.58, 0.7309], ["La", 0.0282, 0.2302, 0.7201], ["O", 0.1992, 0.2183, 0.688], ["O", 0.7748, 0.828, 0.8437], ["O", 0.5058, 0.5169, 0.9602], ["La", 0.3786, 0.8549, 0.6619], ["La", 0.7736, 0.3339, 0.8499], ["O", 0.1074, 0.8112, 0.7336], ["O", 0.4632, 0.0538, 0.6855], ["O", 0.6486, 0.0324, 0.7735], ["La", 0.6945, 0.8926, 0.7446], ["Mg", 0.4303, 0.5606, 0.8175], ["O", 0.6691, 0.2595, 0.91], ["O", 0.3083, 0.127, 0.81], ["Mg", 0.6851, 0.6848, 0.9406], ["O", 0.0182, 0.621, 0.8971], ["O", 0.1402, 0.5032, 0.7147], ["La", 0.1206, 0.9973, 0.6657], ["O", 0.5462, 0.7959, 0.6799], ["O", 0.6334, 0.5485, 0.9044], ["La", 0.1368, 0.9871, 0.9354], ["La", 0.684, 0.531, 0.6601], ["La", 0.8701, 0.7054, 0.7239], ["O", 0.676, 0.3356, 0.6329], ["O", 0.9816, 0.9926, 0.6331], ["O", 0.391, 0.5003, 0.678], ["Mg", 0.515, 0.8462, 0.9496], ["O", 0.8281, 0.6614, 0.9594], ["O", 0.0098, 0.4065, 0.839], ["La", 0.2459, 0.1057, 0.8603], ["La", 0.8633, 0.3812, 0.7768], ["La", 0.1563, 0.4547, 0.6613], ["O", 0.7548, 0.8602, 0.9107], ["O", 0.6627, 0.3358, 0.9632], ["O", 0.9844, 0.0079, 0.9631], ["La", 0.144, 0.9692, 0.7676], ["Mg", 0.5042, 0.1772, 0.6506], ["La", 0.4762, 0.3223, 0.9335], ["O", 0.3249, 0.6527, 0.6323], ["O", 0.1106, 0.1979, 0.8452], ["O", 0.7214, 0.0939, 0.8544], ["O", 0.6655, 0.8264, 0.9637], ["Mg", 0.8375, 0.3194, 0.6444], ["O", 0.3332, 0.1637, 0.6348], ["O", 0.1306, 0.8455, 0.8374], ["O", 0.9274, 0.6164, 0.6825], ["Mg", 0.3409, 0.3309, 0.6524], ["Mg", 0.9603, 0.4881, 0.7045], ["O", 0.0415, 0.6026, 0.7844], ["O", 0.4293, 0.9054, 0.84], ["La", 0.7572, 0.6772, 0.8081], ["O", 0.3216, 0.1572, 0.962], ["O", 0.4502, 0.7302, 0.7403], ["O", 0.9043, 0.8915, 0.6949], ["O", 0.8315, 0.1564, 0.6307], ["Mg", 0.6691, 0.1762, 0.9476], ["Mg", 0.4912, 0.3142, 0.8128], ["O", 0.4174, 0.4149, 0.7865], ["La", 0.1699, 0.2951, 0.7943], ["Mg", 0.3322, 0.5148, 0.9493], ["Mg", 0.8212, 0.985, 0.9449], ["La", 0.6548, 0.2014, 0.7102], ["O", 0.8991, 0.3189, 0.6831], ["O", 0.1556, 0.8152, 0.9595], ["O", 0.293, 0.9639, 0.9017], ["O", 0.6458, 0.2721, 0.8027], ["La", 0.6202, 0.9319, 0.8173], ["Mg", 0.462, 0.5884, 0.7646], ["Mg", 0.3112, 0.951, 0.8181], ["O", 0.7843, 0.0726, 0.7151], ["O", 0.8475, 0.5632, 0.8373], ["O", 0.553, 0.5044, 0.8364], ["La", 0.1597, 0.628, 0.8261], ["O", 0.1691, 0.8324, 0.6352], ["O", 0.5086, 0.0161, 0.631], ["O", 0.5176, 0.2424, 0.8568], ["O", 0.3201, 0.5603, 0.9104], ["O", 0.4994, 0.1995, 0.7434], ["O", 0.276, 0.5524, 0.7908], ["O", 0.3441, 0.6849, 0.9629], ["O", 0.4838, 0.8474, 0.9088], ["La", 0.4105, 0.322, 0.7229], ["O", 0.581, 0.7225, 0.7945], ["O", 0.3294, 0.9164, 0.7792], ["O", 0.1855, 0.3257, 0.631], ["O", 0.8796, 0.8345, 0.7671], ["O", 0.0019, 0.4924, 0.6309], ["La", 0.2274, 0.6914, 0.751], ["O", 0.3422, 0.3068, 0.8911], ["Mg", 0.5144, 0.1029, 0.7755], ["La", 0.5127, 0.0444, 0.8838], ["La", 0.7801, 0.9696, 0.6607], ["Mg", 0.0076, 0.3004, 0.9456], ["O", 0.0025, 0.4736, 0.9587], ["La", 0.9475, 0.7469, 0.869], ["Mg", 0.0018, 0.6588, 0.6443], ["O", 0.8451, 0.6606, 0.6289], ["O", 0.1777, 0.1813, 0.751], ["Mg", 0.4889, 0.6503, 0.6467], ["O", 0.1829, 0.3408, 0.9617], ["O", 0.6554, 0.7988, 0.6294], ["O", 0.343, 0.5894, 0.8506], ["La", 0.5334, 0.6961, 0.8844], ["La", 0.8459, 0.5005, 0.9318], ["O", 0.8253, 0.1552, 0.9608], ["La", 0.174, 0.3878, 0.8777], ["La", 0.2334, 0.7301, 0.9223], ["O", 0.5132, 0.0084, 0.9616], ["O", 0.5023, 0.4899, 0.6301], ["O", 0.99, 0.2755, 0.7663]]}, "structure_after_r2scan": {"lattice_angstrom": [[9.567, 5.524, 0.0], [-9.567, 5.524, 0.0], [0.0, 0.0, 47.353]], "sites_fractional": [["Ga", 0.9997, 0.4963, 0.5918], ["Ga", 0.1668, 0.8332, 0.5941], ["Ga", 0.9959, 0.9949, 0.5948], ["Ga", 0.1681, 0.3283, 0.5918], ["Ga", 0.3307, 0.6617, 0.5919], ["Ga", 0.3279, 0.1612, 0.5935], ["Ga", 0.4998, 0.4951, 0.591], ["Ga", 0.6647, 0.8253, 0.5903], ["Ga", 0.5019, 0.9977, 0.5931], ["Ga", 0.6666, 0.3299, 0.5933], ["Ga", 0.8306, 0.6628, 0.5906], ["Ga", 0.8325, 0.1604, 0.5915], ["N", 0.1652, 0.6658, 0.5795], ["N", 0.3328, 0.9971, 0.5799], ["N", 0.1627, 0.1589, 0.5791], ["N", 0.3337, 0.4974, 0.5781], ["N", 0.4977, 0.8301, 0.5788], ["N", 0.4981, 0.3259, 0.5795], ["N", 0.6647, 0.6598, 0.5771], ["N", 0.8323, 0.9944, 0.5786], ["N", 0.6665, 0.1646, 0.5789], ["N", 0.832, 0.4939, 0.5786], ["N", 0.0007, 0.8318, 0.5795], ["N", 0.0011, 0.3303, 0.579], ["Ga", 0.1665, 0.6672, 0.538], ["Ga", 0.3331, 0.9996, 0.5384], ["Ga", 0.1659, 0.1651, 0.5381], ["Ga", 0.3334, 0.4998, 0.5374], ["Ga", 0.4996, 0.8333, 0.5377], ["Ga", 0.4999, 0.3319, 0.5381], ["Ga", 0.6664, 0.6657, 0.5368], ["Ga", 0.8341, 0.9995, 0.5377], ["Ga", 0.6664, 0.1666, 0.5379], ["Ga", 0.8328, 0.4987, 0.5376], ["Ga", 0.0008, 0.8342, 0.5383], ["Ga", 0.0004, 0.3331, 0.5378], ["N", 0.0, 0.5, 0.5242], ["N", 0.1667, 0.8333, 0.5242], ["N", 0.0, 0.0, 0.5242], ["N", 0.1667, 0.3333, 0.5242], ["N", 0.3333, 0.6667, 0.5242], ["N", 0.3333, 0.1667, 0.5242], ["N", 0.5, 0.5, 0.5242], ["N", 0.6667, 0.8333, 0.5242], ["N", 0.5, 0.0, 0.5242], ["N", 0.6667, 0.3333, 0.5242], ["N", 0.8333, 0.6667, 0.5242], ["N", 0.8333, 0.1667, 0.5242], ["Ga", 0.0, 0.5, 0.4828], ["Ga", 0.1667, 0.8333, 0.4828], ["Ga", 0.0, 0.0, 0.4828], ["Ga", 0.1667, 0.3333, 0.4828], ["Ga", 0.3333, 0.6667, 0.4828], ["Ga", 0.3333, 0.1667, 0.4828], ["Ga", 0.5, 0.5, 0.4828], ["Ga", 0.6667, 0.8333, 0.4828], ["Ga", 0.5, 0.0, 0.4828], ["Ga", 0.6667, 0.3333, 0.4828], ["Ga", 0.8333, 0.6667, 0.4828], ["Ga", 0.8333, 0.1667, 0.4828], ["N", 0.1667, 0.6667, 0.4693], ["N", 0.3333, 1.0, 0.4693], ["N", 0.1667, 0.1667, 0.4693], ["N", 0.3333, 0.5, 0.4693], ["N", 0.5, 0.8333, 0.4693], ["N", 0.5, 0.3333, 0.4693], ["N", 0.6667, 0.6667, 0.4693], ["N", 0.8333, 1.0, 0.4693], ["N", 0.6667, 0.1667, 0.4693], ["N", 0.8333, 0.5, 0.4693], ["N", 0.0, 0.8333, 0.4693], ["N", 1.0, 0.3333, 0.4693], ["Ga", 0.1667, 0.6667, 0.428], ["Ga", 0.3333, 1.0, 0.428], ["Ga", 0.1667, 0.1667, 0.428], ["Ga", 0.3333, 0.5, 0.428], ["Ga", 0.5, 0.8333, 0.428], ["Ga", 0.5, 0.3333, 0.428], ["Ga", 0.6667, 0.6667, 0.428], ["Ga", 0.8333, 1.0, 0.428], ["Ga", 0.6667, 0.1667, 0.428], ["Ga", 0.8333, 0.5, 0.428], ["Ga", 0.0, 0.8333, 0.428], ["Ga", 1.0, 0.3333, 0.428], ["N", 0.0, 0.5, 0.4145], ["N", 0.1667, 0.8333, 0.4145], ["N", 0.0, 0.0, 0.4145], ["N", 0.1667, 0.3333, 0.4145], ["N", 0.3333, 0.6667, 0.4145], ["N", 0.3333, 0.1667, 0.4145], ["N", 0.5, 0.5, 0.4145], ["N", 0.6667, 0.8333, 0.4145], ["N", 0.5, 0.0, 0.4145], ["N", 0.6667, 0.3333, 0.4145], ["N", 0.8333, 0.6667, 0.4145], ["N", 0.8333, 0.1667, 0.4145], ["Ga", 0.0, 0.5, 0.3731], ["Ga", 0.1667, 0.8333, 0.3731], ["Ga", 0.0, 0.0, 0.3731], ["Ga", 0.1667, 0.3333, 0.3731], ["Ga", 0.3333, 0.6667, 0.3731], ["Ga", 0.3333, 0.1667, 0.3731], ["Ga", 0.5, 0.5, 0.3731], ["Ga", 0.6667, 0.8333, 0.3731], ["Ga", 0.5, 0.0, 0.3731], ["Ga", 0.6667, 0.3333, 0.3731], ["Ga", 0.8333, 0.6667, 0.3731], ["Ga", 0.8333, 0.1667, 0.3731], ["N", 0.1667, 0.6667, 0.3596], ["N", 0.3333, 1.0, 0.3596], ["N", 0.1667, 0.1667, 0.3596], ["N", 0.3333, 0.5, 0.3596], ["N", 0.5, 0.8333, 0.3596], ["N", 0.5, 0.3333, 0.3596], ["N", 0.6667, 0.6667, 0.3596], ["N", 0.8333, 1.0, 0.3596], ["N", 0.6667, 0.1667, 0.3596], ["N", 0.8333, 0.5, 0.3596], ["N", 0.0, 0.8333, 0.3596], ["N", 1.0, 0.3333, 0.3596], ["H", 0.3333, 1.0, 0.3381], ["H", 0.1667, 0.1667, 0.3381], ["H", 0.3333, 0.5, 0.3381], ["H", 0.5, 0.8333, 0.3381], ["H", 0.6667, 0.6667, 0.3381], ["H", 0.6667, 0.1667, 0.3381], ["H", 0.8333, 0.5, 0.3381], ["H", 0.0, 0.8333, 0.3381], ["H", 1.0, 0.3333, 0.3381], ["Ga", 0.0026, 0.5003, 0.9986], ["Ga", 0.1667, 0.8346, 0.9984], ["Ga", 0.9993, 0.0039, 0.0015], ["Ga", 0.1704, 0.3349, 0.9997], ["Ga", 0.3339, 0.6746, 0.0016], ["Ga", 0.3328, 0.1688, 0.0005], ["Ga", 0.5035, 0.5055, 0.9999], ["Ga", 0.6672, 0.8334, 0.0024], ["Ga", 0.5003, 0.0067, 0.0008], ["Ga", 0.6684, 0.3418, 0.0024], ["Ga", 0.8371, 0.6715, 0.9987], ["Ga", 0.8333, 0.1676, 0.0008], ["N", 0.1644, 0.6683, 0.0133], ["N", 0.3317, 0.0012, 0.0135], ["N", 0.1676, 0.1694, 0.0141], ["N", 0.3362, 0.5056, 0.0132], ["N", 0.5022, 0.8395, 0.0144], ["N", 0.4982, 0.3373, 0.0139], ["N", 0.67, 0.6678, 0.0139], ["N", 0.832, 0.0022, 0.0146], ["N", 0.6692, 0.1728, 0.014], ["N", 0.8398, 0.5068, 0.0133], ["N", 0.0019, 0.8367, 0.0131], ["N", 0.0017, 0.334, 0.0131], ["Ga", 0.1656, 0.6669, 0.0546], ["Ga", 0.3325, 0.9997, 0.0546], ["Ga", 0.167, 0.1673, 0.055], ["Ga", 0.3338, 0.5005, 0.0546], ["Ga", 0.5003, 0.8343, 0.0553], ["Ga", 0.4993, 0.3339, 0.055], ["Ga", 0.6674, 0.6662, 0.055], ["Ga", 0.8334, 0.0006, 0.0554], ["Ga", 0.6671, 0.1671, 0.0551], ["Ga", 0.8353, 0.5018, 0.0546], ["Ga", 0.0003, 0.8332, 0.0544], ["Ga", 0.0005, 0.3338, 0.0545], ["N", 0.0, 0.5, 0.0684], ["N", 0.1667, 0.8333, 0.0684], ["N", 0.0, 0.0, 0.0684], ["N", 0.1667, 0.3333, 0.0684], ["N", 0.3333, 0.6667, 0.0684], ["N", 0.3333, 0.1667, 0.0684], ["N", 0.5, 0.5, 0.0684], ["N", 0.6667, 0.8333, 0.0684], ["N", 0.5, 0.0, 0.0684], ["N", 0.6667, 0.3333, 0.0684], ["N", 0.8333, 0.6667, 0.0684], ["N", 0.8333, 0.1667, 0.0684], ["Ga", 0.0, 0.5, 0.1097], ["Ga", 0.1667, 0.8333, 0.1097], ["Ga", 0.0, 0.0, 0.1097], ["Ga", 0.1667, 0.3333, 0.1097], ["Ga", 0.3333, 0.6667, 0.1097], ["Ga", 0.3333, 0.1667, 0.1097], ["Ga", 0.5, 0.5, 0.1097], ["Ga", 0.6667, 0.8333, 0.1097], ["Ga", 0.5, 0.0, 0.1097], ["Ga", 0.6667, 0.3333, 0.1097], ["Ga", 0.8333, 0.6667, 0.1097], ["Ga", 0.8333, 0.1667, 0.1097], ["N", 0.1667, 0.6667, 0.1232], ["N", 0.3333, 1.0, 0.1232], ["N", 0.1667, 0.1667, 0.1232], ["N", 0.3333, 0.5, 0.1232], ["N", 0.5, 0.8333, 0.1232], ["N", 0.5, 0.3333, 0.1232], ["N", 0.6667, 0.6667, 0.1232], ["N", 0.8333, 1.0, 0.1232], ["N", 0.6667, 0.1667, 0.1232], ["N", 0.8333, 0.5, 0.1232], ["N", 0.0, 0.8333, 0.1232], ["N", 1.0, 0.3333, 0.1232], ["Ga", 0.1667, 0.6667, 0.1645], ["Ga", 0.3333, 1.0, 0.1645], ["Ga", 0.1667, 0.1667, 0.1645], ["Ga", 0.3333, 0.5, 0.1645], ["Ga", 0.5, 0.8333, 0.1645], ["Ga", 0.5, 0.3333, 0.1645], ["Ga", 0.6667, 0.6667, 0.1645], ["Ga", 0.8333, 1.0, 0.1645], ["Ga", 0.6667, 0.1667, 0.1645], ["Ga", 0.8333, 0.5, 0.1645], ["Ga", 0.0, 0.8333, 0.1645], ["Ga", 1.0, 0.3333, 0.1645], ["N", 0.0, 0.5, 0.1781], ["N", 0.1667, 0.8333, 0.1781], ["N", 0.0, 0.0, 0.1781], ["N", 0.1667, 0.3333, 0.1781], ["N", 0.3333, 0.6667, 0.1781], ["N", 0.3333, 0.1667, 0.1781], ["N", 0.5, 0.5, 0.1781], ["N", 0.6667, 0.8333, 0.1781], ["N", 0.5, 0.0, 0.1781], ["N", 0.6667, 0.3333, 0.1781], ["N", 0.8333, 0.6667, 0.1781], ["N", 0.8333, 0.1667, 0.1781], ["Ga", 0.0, 0.5, 0.2194], ["Ga", 0.1667, 0.8333, 0.2194], ["Ga", 0.0, 0.0, 0.2194], ["Ga", 0.1667, 0.3333, 0.2194], ["Ga", 0.3333, 0.6667, 0.2194], ["Ga", 0.3333, 0.1667, 0.2194], ["Ga", 0.5, 0.5, 0.2194], ["Ga", 0.6667, 0.8333, 0.2194], ["Ga", 0.5, 0.0, 0.2194], ["Ga", 0.6667, 0.3333, 0.2194], ["Ga", 0.8333, 0.6667, 0.2194], ["Ga", 0.8333, 0.1667, 0.2194], ["N", 0.1667, 0.6667, 0.2329], ["N", 0.3333, 1.0, 0.2329], ["N", 0.1667, 0.1667, 0.2329], ["N", 0.3333, 0.5, 0.2329], ["N", 0.5, 0.8333, 0.2329], ["N", 0.5, 0.3333, 0.2329], ["N", 0.6667, 0.6667, 0.2329], ["N", 0.8333, 1.0, 0.2329], ["N", 0.6667, 0.1667, 0.2329], ["N", 0.8333, 0.5, 0.2329], ["N", 0.0, 0.8333, 0.2329], ["N", 1.0, 0.3333, 0.2329], ["H", 0.3333, 1.0, 0.2544], ["H", 0.1667, 0.1667, 0.2544], ["H", 0.3333, 0.5, 0.2544], ["H", 0.5, 0.8333, 0.2544], ["H", 0.6667, 0.6667, 0.2544], ["H", 0.6667, 0.1667, 0.2544], ["H", 0.8333, 0.5, 0.2544], ["H", 0.0, 0.8333, 0.2544], ["H", 1.0, 0.3333, 0.2544], ["O", 0.0591, 0.0068, 0.8872], ["O", 0.9939, 0.2771, 0.9043], ["O", 0.7757, 0.4177, 0.7236], ["Mg", 0.4661, 0.6549, 0.7058], ["La", 0.8975, 0.0788, 0.8748], ["Mg", 0.5398, 0.4391, 0.8712], ["O", 0.5079, 0.3084, 0.6825], ["O", 0.5496, 0.5836, 0.7334], ["La", 0.9878, 0.1818, 0.7156], ["O", 0.1877, 0.2255, 0.6867], ["O", 0.7689, 0.8558, 0.8434], ["O", 0.507, 0.5207, 0.9598], ["La", 0.3566, 0.8344, 0.6626], ["La", 0.7636, 0.3569, 0.8415], ["O", 0.1164, 0.8688, 0.7297], ["O", 0.3981, 0.0321, 0.6839], ["O", 0.6324, 0.0664, 0.7745], ["La", 0.6736, 0.9077, 0.7455], ["Mg", 0.4271, 0.5811, 0.8178], ["O", 0.6692, 0.2752, 0.9125], ["O", 0.3416, 0.1395, 0.8084], ["Mg", 0.6843, 0.687, 0.9406], ["O", 0.027, 0.6645, 0.8998], ["O", 0.16, 0.6071, 0.7004], ["La", 0.1342, 0.0041, 0.6666], ["O", 0.5426, 0.7964, 0.6779], ["O", 0.6481, 0.5706, 0.9032], ["La", 0.1443, 0.0039, 0.9348], ["La", 0.6762, 0.5182, 0.6619], ["La", 0.8829, 0.7388, 0.7257], ["O", 0.6693, 0.3235, 0.6342], ["O", 0.9831, 0.9863, 0.634], ["O", 0.3924, 0.5021, 0.6792], ["Mg", 0.519, 0.8563, 0.9498], ["O", 0.8283, 0.6669, 0.9596], ["O", 0.9664, 0.4086, 0.8144], ["La", 0.2528, 0.1316, 0.8583], ["La", 0.8322, 0.381, 0.7678], ["La", 0.1575, 0.4516, 0.6618], ["O", 0.7719, 0.8857, 0.9091], ["O", 0.6648, 0.3469, 0.964], ["O", 0.9865, 0.0122, 0.9631], ["La", 0.1638, 0.0119, 0.7672], ["Mg", 0.4864, 0.1623, 0.6494], ["La", 0.4835, 0.3296, 0.9321], ["O", 0.3249, 0.65, 0.6311], ["O", 0.1159, 0.2294, 0.8442], ["O", 0.7361, 0.1298, 0.8525], ["O", 0.6665, 0.83, 0.9631], ["Mg", 0.8375, 0.3158, 0.6455], ["O", 0.3233, 0.159, 0.6332], ["O", 0.1269, 0.8741, 0.8386], ["O", 0.914, 0.6375, 0.6831], ["Mg", 0.3444, 0.3309, 0.6519], ["Mg", 0.9479, 0.4945, 0.7004], ["O", 0.9836, 0.6282, 0.7712], ["O", 0.4474, 0.9402, 0.8413], ["La", 0.7596, 0.7069, 0.8066], ["O", 0.3276, 0.1719, 0.9616], ["O", 0.4403, 0.7536, 0.738], ["O", 0.9043, 0.9344, 0.6997], ["O", 0.83, 0.1557, 0.63], ["Mg", 0.6713, 0.1868, 0.9491], ["Mg", 0.4794, 0.3475, 0.8099], ["O", 0.383, 0.4329, 0.7888], ["La", 0.1307, 0.3334, 0.7909], ["Mg", 0.3358, 0.5247, 0.949], ["Mg", 0.8232, 0.9896, 0.9454], ["La", 0.5897, 0.1767, 0.7118], ["O", 0.9265, 0.325, 0.6825], ["O", 0.1639, 0.8319, 0.9593], ["O", 0.3093, 0.9987, 0.9022], ["O", 0.6384, 0.3206, 0.7989], ["La", 0.6243, 0.9553, 0.8171], ["Mg", 0.4351, 0.6061, 0.7648], ["Mg", 0.3088, 0.9549, 0.8207], ["O", 0.73, 0.0667, 0.7122], ["O", 0.8733, 0.6033, 0.8357], ["O", 0.5614, 0.5282, 0.835], ["La", 0.101, 0.65, 0.8128], ["O", 0.1621, 0.8303, 0.6346], ["O", 0.5022, 0.0058, 0.6319], ["O", 0.527, 0.2671, 0.8576], ["O", 0.3385, 0.5861, 0.9107], ["O", 0.4342, 0.1755, 0.7452], ["O", 0.246, 0.5785, 0.7845], ["O", 0.3466, 0.6949, 0.9628], ["O", 0.4989, 0.8739, 0.9088], ["La", 0.383, 0.3374, 0.7215], ["O", 0.5698, 0.7405, 0.7937], ["O", 0.2868, 0.8899, 0.7827], ["O", 0.191, 0.3285, 0.6297], ["O", 0.8687, 0.8639, 0.7673], ["O", 0.9955, 0.4935, 0.6318], ["La", 0.2189, 0.7256, 0.744], ["O", 0.3517, 0.3341, 0.8897], ["Mg", 0.4912, 0.1308, 0.7807], ["La", 0.5285, 0.0733, 0.884], ["La", 0.7713, 0.9681, 0.6591], ["Mg", 0.0083, 0.3144, 0.9448], ["O", 0.0013, 0.4815, 0.9591], ["La", 0.944, 0.7752, 0.8711], ["Mg", 0.9926, 0.6612, 0.6449], ["O", 0.8288, 0.646, 0.6286], ["O", 0.1664, 0.2061, 0.7499], ["Mg", 0.4897, 0.6505, 0.6461], ["O", 0.1818, 0.3504, 0.961], ["O", 0.6556, 0.7978, 0.6283], ["O", 0.3532, 0.6153, 0.8513], ["La", 0.5484, 0.7264, 0.883], ["La", 0.8519, 0.5119, 0.9312], ["O", 0.8287, 0.162, 0.9603], ["La", 0.1985, 0.4211, 0.8779], ["La", 0.2469, 0.7561, 0.9218], ["O", 0.516, 0.0169, 0.9622], ["O", 0.5032, 0.4903, 0.63], ["O", 0.9795, 0.3033, 0.7551]]}, "definitions": "The barrier for holes is the channel's valence edge less the insulator's, and that for electrons is the insulator's conduction edge less the channel's. By our own rule, the glass's valence edge passes over one filled level for every 20 anions, which in oxides usually puts it 0.2 to 0.7 eV under the highest, and with nitrogen can put it further. Its conduction edge passes over up to as many empty levels that are spread over fewer than ten atoms.", "run_times": ["r²SCAN and HSE06 on the channel's crystal (4 atoms): 11 s on 16 vCPUs (Intel Xeon).", "melt, quench and vibrations of the glass with PET-MAD, 6 runs (99 atoms): 1,630 to 2,164 s each on 4 vCPUs (AMD EPYC).", "r²SCAN relaxation of the glass in the DFT code, 6 runs (99 atoms): 138 to 864 s each on 16 vCPUs (AMD EPYC, Intel Xeon).", "levels of the glass in the DFT code, once with HSE06 and twice with dielectric-dependent PBE0, 6 runs (99 atoms): 284 to 482 s each on 16 vCPUs (AMD EPYC, Intel Xeon).", "melt and quench of the insulator on the channel with PET-MAD, 10 runs (285 atoms): 633 to 2,396 s each on 16 vCPUs (AMD EPYC, Intel Xeon).", "r²SCAN relaxation of the stack in the DFT code, 10 runs (375 atoms): 370 to 866 s each on 16 vCPUs (AMD EPYC, Intel Xeon)."]}